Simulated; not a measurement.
{"formula": "BaSr2MgSi2O8", "space_group": "P-3m1", "property": "quasiparticle band gap", "method": {"name": "G₀W₀ from r²SCAN, without phonons or spin–orbit coupling, but for the values that name the coupling", "program": "dft", "known_error": "In our tests on 11 crystals to which it gave over 7 eV, G₀W₀ from r²SCAN missed the measured band gap by 0.45 eV on average and by up to 0.9, and was too wide in all five oxides and too narrow in three of four fluorides."}, "notes": ["For the gap with spin–orbit coupling, each band edge is moved as the coupling moves it in r²SCAN.", "Excitons absorb light below this gap: by some tens of meV in a covalent semiconductor, by up to several tenths of an eV in an oxide, and by 1 to 4 eV where molecular ions or separate groups, such as NO₂⁻ or VO₄³⁻, hold them.", "The DFT code gives the quasiparticle levels, and our own scripts extrapolate them in plane waves and k-points and interpolate them onto a denser mesh of k-points."], "caution": "Some of these results are doubtful; see the notes after them.", "structure": {"cell": {"a": 5.495, "c": 7.02}, "sites": [["Ba", "1a", 0, 0, 0], ["Sr", "2d", "1/3", "2/3", 0.3381], ["Mg", "1b", 0, 0, 0.5], ["Si", "2d", "1/3", "2/3", 0.7706], ["O", "2d", "1/3", "2/3", 0.9988], ["O", "6i", 0.1751, 0.8249, 0.6771]], "relaxed_in": "r²SCAN", "starting_structure": "a calculated one from the Materials Project"}, "values": {"band_gap_eV": 7.85, "gap_type": "indirect", "valence_top_at": "K", "conduction_bottom_at": "Γ", "least_direct_gap_eV": 8.04, "least_direct_gap_at": "Γ", "numerical_error_eV": 0.09, "quasiparticle_weight_at_valence_top": 0.79, "quasiparticle_weight_at_conduction_bottom": 0.86, "gap_between_the_same_states_in_r²SCAN_eV": 5.76, "gap_between_the_same_states_with_bare_exchange_eV": 15.2, "band_gap_with_spin_orbit_eV": 7.85, "least_direct_gap_with_spin_orbit_eV": 8.04}, "ground_state": {"method": "r²SCAN", "program": "dft", "energy_above_hull_meV_per_atom": 0, "band_gap_eV": 5.76, "magnetic_order": "none"}, "notes_on_the_results": {"notes": ["Those differ slightly, which adds to the error of any difference between the runs, and can by itself fail a check.", "On 36 k-points, with the screening and the empty bands cut off at 100 eV, G₀W₀'s gap is an unconverged 7.29 eV. Extrapolating the mesh, from 18 and 36 points, changes that by −0.01 eV. Extrapolating the basis, by runs with harder PAW files and cutoffs of up to 260 eV on a coarser mesh, and by a remainder that is fitted to higher cutoffs in small cells, changes it by +0.57 eV. The numerical error is about ±0.09 eV, mostly from the basis.", "Leaving out phonons usually makes so wide a gap wider than the real one, but G₀W₀ itself can fall short here, and the two errors then partly cancel: against measured gaps with the phonons' narrowing removed, G₀W₀ from r²SCAN was 0.3 eV too narrow in MgO and 0.9 in LiF.", "Spin–orbit coupling changes r²SCAN's gap by under 0.02 eV."]}, "run_times": {"this_property": ["G₀W₀@r²SCAN quasiparticle energies with their ground state, 3 runs (14 atoms, 465 bands, 100 eV screening cutoff): from 10 s (9 k-points) to 24 s (36 k-points) on 4 vCPUs (AMD EPYC), summing to 50 s.", "G₀W₀@r²SCAN quasiparticle energies with their ground state, 2 runs (14 atoms, 9 k-points): 85 s (496 bands, 105 eV screening cutoff) and 3.6 min (931 bands, 165 eV screening cutoff) on 4 vCPUs (AMD EPYC).", "G₀W₀@r²SCAN quasiparticle energies with their ground state (14 atoms, 9 k-points, 1,795 bands, 260 eV screening cutoff): 4.7 min on 16 vCPUs (AMD EPYC).", "r²SCAN single point with band energies (14 atoms, 72 k-points, bands at 7 k-points): 8 s on 4 vCPUs (AMD EPYC).", "r²SCAN+SOC single point with band energies (14 atoms, 72 k-points, with a search for the band edges over many further k-points): 10 s on 16 vCPUs (AMD EPYC).", "Together these used 1.7 vCPU-hours."]}}